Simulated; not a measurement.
{"formula": "Tl2SeBr4Cl2", "space_group": "I4/mmm", "property": "band gap", "method": {"name": "HSE06, without phonons or spin–orbit coupling, but for the values that name the coupling", "program": "dft", "known_error": "In our tests on 150 semiconductors to which it gave 1 to 4 eV, HSE06 missed the measured gap by 0.3 eV on average, and was up to about 1 eV too narrow in ionic ones."}, "notes": ["HSE06's band edges were sought on its k-mesh, at points where the ground state's bands lie at or near their edges, and where its own levels pointed to a narrower gap. So a place that symmetry doesn't fix is usually taken from those bands, and is only rough.", "The change that spin–orbit coupling makes to the gap is from HSE06 made self-consistent with it.", "In our tests on five halides of Tl or Pb, HSE06's gap with the coupling was 0.4 to 1.0 eV narrower than the measured one.", "Coordinates of k are in the reciprocal axes of the conventional cell."], "structure": {"cell": {"a": 7.264, "c": 9.838}, "sites": [["Tl", "4d", 0, 0.5, 0.25], ["Se", "2a", 0, 0, 0], ["Br", "8h", 0.2503, 0.2503, 0], ["Cl", "4e", 0, 0, 0.2444]], "relaxed_in": "r²SCAN+rVV10", "starting_structure": "a calculated one, made by putting other elements into a structure from the Materials Project or the Crystallography Open Database and relaxing it with the learned potential PET-OMat"}, "values": {"band_gap_eV": 2.39, "gap_type": "indirect", "valence_top_at": "near k = (0.39, 0.39, 0.05)", "conduction_bottom_at": "zone-boundary point k = (0.5, 0, 0.5)", "least_direct_gap_eV": 2.7, "least_direct_gap_at": "zone-boundary point k = (0.5, 0, 0.5)", "band_gap_with_spin_orbit_eV": 2.36, "least_direct_gap_with_spin_orbit_eV": 2.63}, "ground_state": {"method": "r²SCAN+rVV10", "program": "dft", "energy_above_hull_meV_per_atom": 2, "band_gap_eV": 1.92, "band_gap_with_spin_orbit_eV": 1.88, "magnetic_order": "none"}, "notes_on_the_results": {"notes": ["The remaining notes are on the crystal's structure and ground state.", "The crystal's relaxation began in space group I4/m with 9 atoms in the primitive cell, and ended within 0.03 Å of the higher symmetry of space group I4/mmm."]}, "run_times": {"this_property": ["HSE06 single point with band energies, 2 runs (9 atoms): 9 s (16 k-points, bands at 2 k-points) and 12 s (4×4×4 k-mesh, bands at 1 k-point) on 16 vCPUs (AMD EPYC).", "HSE06+SOC single point with band energies (9 atoms, 16 k-points, bands at 2 k-points): 36 s on 16 vCPUs (AMD EPYC).", "Together these used 15 vCPU-minutes."]}}